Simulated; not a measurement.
{"formula": "BaAgBiS3", "space_group": "P2_1/m", "property": "refractive index and optical absorption", "method": {"name": "r²SCAN+rVV10 by independent particles, moved to HSE06's gap, without excitons, local fields, phonons or spin–orbit coupling", "program": "dft", "known_error": "In our tests on 54 crystals with direct gaps over 1.2 eV, it missed the refractive index measured below the gap by 3% on average, while Abbe numbers were about a quarter too high, and absorption near the edge was often only half the measured."}, "notes": ["If p, d or f levels of Bi form a band edge, spin–orbit coupling mixes them, which can brighten a weak or forbidden transition, though not one that parity forbids, and can shrink the spread between polarisations.", "The onsets share the error of HSE06's gap. In our tests on 56 compounds of Tl, Pb or Bi, HSE06 without spin–orbit coupling missed the measured gap by 0.5 eV on average, and was usually too wide.", "Coordinates of k are in the reciprocal axes of the conventional cell.", "The remaining notes are on the crystal's structure and ground state.", "r²SCAN+rVV10 puts Cu's and Ag's filled d levels too high, so such a compound's gap is typically 0.6 to 1.1 eV too narrow, and can close.", "With spin–orbit coupling a gap in r²SCAN+rVV10 is usually too narrow, so it needn't be nearer the real one than the gap without."], "caution": "Some of these results are doubtful; see the notes after them.", "values": {"refractive_index_at_long_wavelengths": 2.75, "electronic_permittivity": 7.54, "refractive_index_at_589_nm": 3.02, "refractive_index_at_589_nm_by_polarisation": {"perpendicular to the bc plane": 2.95, "along c": 3.01, "along b": 3.1}, "birefringence_at_long_wavelengths": 0.116, "birefringence_at_589_nm": 0.156, "abbe_number": null, "onset_of_direct_absorption_at_1_per_μm_eV": 2.58, "onset_above_band_gap_eV": 0.64, "onset_of_direct_absorption_at_10_per_μm_eV": 3.18, "direct_absorption_at_589_nm_per_μm": 0.35, "efficiency_of_an_ideal_solar_cell_0.5_μm_thick_by_direct_absorption_percent": 11.6}, "structure": {"cell": {"a": 8.448, "b": 4.158, "c": 9.164, "beta": 105.39}, "sites": [["Ag", "2e", 0.0899, 0.25, 0.0905], ["Ba", "2e", 0.2024, 0.25, 0.7476], ["Bi", "2e", 0.6761, 0.25, 0.6563], ["S", "2e", 0.103, 0.25, 0.3761], ["S", "2e", 0.554, 0.25, 0.3436], ["S", "2e", 0.7582, 0.25, 0.9818]], "relaxed_in": "r²SCAN+rVV10", "starting_structure": "a calculated one from the Alexandria database"}, "ground_state": {"method": "r²SCAN+rVV10", "program": "dft", "energy_above_hull_meV_per_atom": 22, "magnetic_order": "none"}, "notes_on_the_results": {"notes": ["Every transition is moved up by 0.52 eV, which makes the least direct gap 1.99 eV, as in HSE06. The band gap in HSE06 is 1.94 eV, and without phonons nothing is absorbed between the two.", "The transition across r²SCAN+rVV10's least direct gap, at the zone-boundary point k = (0.5, 0, −0.5), is forbidden or nearly so: its Kane energy 2|p|²/m is under 0.01 eV. The first transition at that point whose mean Kane energy is 1 eV or more lies 1.48 eV higher.", "Direct absorption that is under 1 per μm, but can still matter in a thick piece, begins at the least direct gap of 1.99 eV.", "Some polarisation reaches 1 per μm at 2.39 eV, and at 2.78 eV all of them do, a spread of 0.39 eV. The first polarisation lies at 34° from a and the last at 42° from c, 82° apart.", "Up to 9 eV, the mean ε₂, smoothed, has a peak of 14 at 4.7 eV.", "Light of 589 nm lies above the direct gap, so the index there is the real part of a complex one, which we haven't tested and which can change fast with the wavelength. The mean index rises by 0.2684 from 656 to 486 nm, for an Abbe number of 7.5, which doesn't count, since the crystal absorbs at or near those wavelengths.", "Sunlight (AM1.5G) offers 15.9 mA/cm² above the band gap of 1.94 eV, of which a film 500 nm thick on a mirror, with no reflection at its front, absorbs 7.8. With only the radiative loss of a perfect absorber with that gap, a film's efficiency would be 11.6%.", "Spin–orbit coupling, which is left out, narrows the least direct gap by 0.58 eV, and may move the onsets by as much. The absorption at 589 nm could then be much stronger. A solar cell's efficiency could be far from this one."]}, "run_times": {"this_property": ["HSE06 single point with band energies (12 atoms, 48 k-points, bands at 3 k-points): 44 s on 16 vCPUs (AMD EPYC).", "r²SCAN+rVV10 single point with independent-particle optics, 2 runs (12 atoms, 60 k-points): 45 s (1 k-point for the optics, 29 empty bands) and 11 min (67 empty bands) on 4 vCPUs (AMD EPYC).", "Together these used 61 vCPU-minutes."]}}